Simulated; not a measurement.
{"material": "amorphous Y₀.₈Ti₀.₂O₁.₆ on 4H-SiC", "family": "amorphous insulators on GaN and silicon carbide", "design": {"channel": "4H-SiC", "host": "Y", "guest": "Ti", "share": 0.2, "nitrogen": 0}, "what": "one periodic stack of amorphous Y₀.₈Ti₀.₂O₁.₆ and 4H-SiC(0001), with two interfaces", "formula": "Ti7Y28C120H24O68Si120", "method": "Quenched from the melt with the learned potential PET-MAD, and partly relaxed in r²SCAN with the channel's inner planes held. The barriers use this stack's line-up, HSE06 edges for the channel, and dielectric-dependent PBE0 edges for the vibrating glass. The channel is two mirrored halves, whose backs are capped with hydrogen and face each other across a gap.", "check_against_measurements": {"summary": "Barriers for holes were compared with 18 photoemission values from three groups, mostly of simple oxides on GaN. A change of insulator within one group's values was 0.63 eV off, against 1.03 eV for predicting no change, but among the metal oxides alone it was hardly better than predicting no change. Barriers for electrons failed the same check (1.6 eV off, no better than no change), and oxynitrides, the interface's own dipole and the other properties are unchecked.", "properties": {"barrier for holes": {"bar": "missed, with an error in a change of 0.63 eV, where 0.5 was allowed and predicting no change gives 1.03", "least_change_taken_as_resolved": "0.65 eV"}}, "failed": {"barrier for electrons": "an error in a change of 1.63 eV, against a bar of 0.50 and 1.60 for predicting no change"}}, "known_limit": "Against 12 measured cases on GaN and SiC, ten of this method's conduction edges were within about 0.8 eV, as often high as low. MgO's was about 3 eV too low, and that of an oxide of Al and Ti 1.5 eV too high. So a change in the barrier for electrons between insulators was no better than predicting none.", "caveats": ["By our own rule, a cell is partly crystallised if its cations' strongest Bragg peak is over half a perfect crystal's. Glassy ones have 0.15 to 0.4 of it, and some lie between.", "The hybrid's gaps of these glasses can miss those of real films by about 2 eV either way. Silica's is 9.9 eV against a measured 8.9 (Afanas'ev and Stesmans, 2000), and MgO's barriers on GaN are 2.3 eV for holes and 0.1 for electrons, against a measured 1.2 and 2.8 (Supardan and colleagues, 2019)."], "quench_ps": 13.8, "partly_crystallised": false, "strongest_bragg_peak_of_the_cations": 0.272, "barriers_ev": {"electrons": -0.13, "holes": 2.499}, "r2scan_gap_at_one_k_point_ev": 1.333, "largest_force_left_ev_angstrom": 0.165, "structure_from_learned_potential": {"lattice_angstrom": [[9.228, 5.328, 0.0], [-9.228, 5.328, 0.0], [0.0, 0.0, 44.656]], "sites_fractional": [["Si", 0.0032, 0.5026, 0.6113], ["Si", 0.1637, 0.8318, 0.6147], ["Si", 0.0017, 0.0013, 0.6133], ["Si", 0.1665, 0.3347, 0.6137], ["Si", 0.3334, 0.6703, 0.6141], ["Si", 0.3338, 0.1672, 0.6145], ["Si", 0.4986, 0.5035, 0.6161], ["Si", 0.6667, 0.8413, 0.6149], ["Si", 0.5012, 0.0036, 0.6128], ["Si", 0.6721, 0.341, 0.6141], ["Si", 0.8331, 0.6725, 0.6135], ["Si", 0.8371, 0.1707, 0.6123], ["C", 0.1677, 0.6692, 0.5991], ["C", 0.3318, 0.0007, 0.6001], ["C", 0.1686, 0.1692, 0.6], ["C", 0.3332, 0.5015, 0.6004], ["C", 0.5006, 0.8366, 0.5995], ["C", 0.5011, 0.3364, 0.601], ["C", 0.6647, 0.6706, 0.601], ["C", 0.8349, 0.0025, 0.5994], ["C", 0.6692, 0.1719, 0.5997], ["C", 0.8363, 0.506, 0.5995], ["C", 0.0001, 0.8349, 0.5993], ["C", 0.0028, 0.336, 0.5985], ["Si", 0.1671, 0.6674, 0.5571], ["Si", 0.3327, 0.0, 0.5576], ["Si", 0.1672, 0.1672, 0.5575], ["Si", 0.3335, 0.5001, 0.5578], ["Si", 0.5002, 0.8336, 0.5574], ["Si", 0.4999, 0.3339, 0.558], ["Si", 0.6658, 0.6673, 0.558], ["Si", 0.8332, 0.9999, 0.5573], ["Si", 0.6669, 0.1676, 0.5573], ["Si", 0.8337, 0.5011, 0.5571], ["Si", 1.0, 0.8334, 0.5573], ["Si", 0.0008, 0.3337, 0.5567], ["C", 0.1667, 0.5, 0.5433], ["C", 0.3333, 0.8333, 0.5433], ["C", 0.1667, 1.0, 0.5433], ["C", 0.3333, 0.3333, 0.5433], ["C", 0.5, 0.6667, 0.5433], ["C", 0.5, 0.1667, 0.5433], ["C", 0.6667, 0.5, 0.5433], ["C", 0.8333, 0.8333, 0.5433], ["C", 0.6667, 1.0, 0.5433], ["C", 0.8333, 0.3333, 0.5433], ["C", 0.0, 0.6667, 0.5433], ["C", 0.0, 0.1667, 0.5433], ["Si", 0.1667, 0.5, 0.5009], ["Si", 0.3333, 0.8333, 0.5009], ["Si", 0.1667, 1.0, 0.5009], ["Si", 0.3333, 0.3333, 0.5009], ["Si", 0.5, 0.6667, 0.5009], ["Si", 0.5, 0.1667, 0.5009], ["Si", 0.6667, 0.5, 0.5009], ["Si", 0.8333, 0.8333, 0.5009], ["Si", 0.6667, 1.0, 0.5009], ["Si", 0.8333, 0.3333, 0.5009], ["Si", 0.0, 0.6667, 0.5009], ["Si", 0.0, 0.1667, 0.5009], ["C", 0.1667, 0.6667, 0.4868], ["C", 0.3333, 0.0, 0.4868], ["C", 0.1667, 0.1667, 0.4868], ["C", 0.3333, 0.5, 0.4868], ["C", 0.5, 0.8333, 0.4868], ["C", 0.5, 0.3333, 0.4868], ["C", 0.6667, 0.6667, 0.4868], ["C", 0.8333, 0.0, 0.4868], ["C", 0.6667, 0.1667, 0.4868], ["C", 0.8333, 0.5, 0.4868], ["C", 0.0, 0.8333, 0.4868], ["C", 0.0, 0.3333, 0.4868], ["Si", 0.1667, 0.6667, 0.4445], ["Si", 0.3333, 0.0, 0.4445], ["Si", 0.1667, 0.1667, 0.4445], ["Si", 0.3333, 0.5, 0.4445], ["Si", 0.5, 0.8333, 0.4445], ["Si", 0.5, 0.3333, 0.4445], ["Si", 0.6667, 0.6667, 0.4445], ["Si", 0.8333, 0.0, 0.4445], ["Si", 0.6667, 0.1667, 0.4445], ["Si", 0.8333, 0.5, 0.4445], ["Si", 0.0, 0.8333, 0.4445], ["Si", 0.0, 0.3333, 0.4445], ["C", 1.0, 0.5, 0.4305], ["C", 0.1667, 0.8333, 0.4305], ["C", 0.0, 0.0, 0.4305], ["C", 0.1667, 0.3333, 0.4305], ["C", 0.3333, 0.6667, 0.4305], ["C", 0.3333, 0.1667, 0.4305], ["C", 0.5, 0.5, 0.4305], ["C", 0.6667, 0.8333, 0.4305], ["C", 0.5, 1.0, 0.4305], ["C", 0.6667, 0.3333, 0.4305], ["C", 0.8333, 0.6667, 0.4305], ["C", 0.8333, 0.1667, 0.4305], ["Si", 1.0, 0.5, 0.3881], ["Si", 0.1667, 0.8333, 0.3881], ["Si", 0.0, 0.0, 0.3881], ["Si", 0.1667, 0.3333, 0.3881], ["Si", 0.3333, 0.6667, 0.3881], ["Si", 0.3333, 0.1667, 0.3881], ["Si", 0.5, 0.5, 0.3881], ["Si", 0.6667, 0.8333, 0.3881], ["Si", 0.5, 1.0, 0.3881], ["Si", 0.6667, 0.3333, 0.3881], ["Si", 0.8333, 0.6667, 0.3881], ["Si", 0.8333, 0.1667, 0.3881], ["C", 0.1667, 0.6667, 0.374], ["C", 0.3333, 0.0, 0.374], ["C", 0.1667, 0.1667, 0.374], ["C", 0.3333, 0.5, 0.374], ["C", 0.5, 0.8333, 0.374], ["C", 0.5, 0.3333, 0.374], ["C", 0.6667, 0.6667, 0.374], ["C", 0.8333, 0.0, 0.374], ["C", 0.6667, 0.1667, 0.374], ["C", 0.8333, 0.5, 0.374], ["C", 0.0, 0.8333, 0.374], ["C", 0.0, 0.3333, 0.374], ["H", 0.1667, 0.6667, 0.3501], ["H", 0.3333, 0.0, 0.3501], ["H", 0.1667, 0.1667, 0.3501], ["H", 0.3333, 0.5, 0.3501], ["H", 0.5, 0.8333, 0.3501], ["H", 0.5, 0.3333, 0.3501], ["H", 0.6667, 0.6667, 0.3501], ["H", 0.8333, 0.0, 0.3501], ["H", 0.6667, 0.1667, 0.3501], ["H", 0.8333, 0.5, 0.3501], ["H", 0.0, 0.8333, 0.3501], ["H", 0.0, 0.3333, 0.3501], ["Si", 0.0061, 0.5056, 0.9999], ["Si", 0.164, 0.837, 0.9989], ["Si", 0.9981, 0.0017, 0.999], ["Si", 0.1678, 0.3389, 0.9995], ["Si", 0.3344, 0.6694, 0.0024], ["Si", 0.3359, 0.1704, 0.9985], ["Si", 0.5, 0.504, 0.9991], ["Si", 0.6666, 0.8361, 0.999], ["Si", 0.4966, 0.9971, 0.0022], ["Si", 0.6644, 0.3341, 0.9993], ["Si", 0.8325, 0.6654, 0.9983], ["Si", 0.8352, 0.1728, 0.9996], ["C", 0.1686, 0.673, 0.0143], ["C", 0.3316, 0.0027, 0.0139], ["C", 0.1674, 0.1695, 0.0123], ["C", 0.3331, 0.5015, 0.0145], ["C", 0.5019, 0.8341, 0.0154], ["C", 0.4997, 0.3361, 0.0137], ["C", 0.6676, 0.6699, 0.013], ["C", 0.8327, 0.0031, 0.0132], ["C", 0.6653, 0.1673, 0.0135], ["C", 0.834, 0.4998, 0.0133], ["C", 0.9978, 0.8349, 0.0135], ["C", 0.0021, 0.3368, 0.0144], ["Si", 0.1666, 0.668, 0.0565], ["Si", 0.3325, 0.0006, 0.0562], ["Si", 0.1669, 0.1672, 0.0556], ["Si", 0.3331, 0.4998, 0.0565], ["Si", 0.5008, 0.8333, 0.057], ["Si", 0.4999, 0.3338, 0.056], ["Si", 0.6671, 0.6674, 0.0557], ["Si", 0.8331, 0.0002, 0.0559], ["Si", 0.6667, 0.1672, 0.0562], ["Si", 0.8333, 0.4999, 0.0558], ["Si", 0.9994, 0.8334, 0.0558], ["Si", 0.0005, 0.3339, 0.0564], ["C", 0.1667, 0.5, 0.0704], ["C", 0.3333, 0.8333, 0.0704], ["C", 0.1667, 1.0, 0.0704], ["C", 0.3333, 0.3333, 0.0704], ["C", 0.5, 0.6667, 0.0704], ["C", 0.5, 0.1667, 0.0704], ["C", 0.6667, 0.5, 0.0704], ["C", 0.8333, 0.8333, 0.0704], ["C", 0.6667, 1.0, 0.0704], ["C", 0.8333, 0.3333, 0.0704], ["C", 0.0, 0.6667, 0.0704], ["C", 0.0, 0.1667, 0.0704], ["Si", 0.1667, 0.5, 0.1128], ["Si", 0.3333, 0.8333, 0.1128], ["Si", 0.1667, 1.0, 0.1128], ["Si", 0.3333, 0.3333, 0.1128], ["Si", 0.5, 0.6667, 0.1128], ["Si", 0.5, 0.1667, 0.1128], ["Si", 0.6667, 0.5, 0.1128], ["Si", 0.8333, 0.8333, 0.1128], ["Si", 0.6667, 1.0, 0.1128], ["Si", 0.8333, 0.3333, 0.1128], ["Si", 0.0, 0.6667, 0.1128], ["Si", 0.0, 0.1667, 0.1128], ["C", 0.1667, 0.6667, 0.1269], ["C", 0.3333, 0.0, 0.1269], ["C", 0.1667, 0.1667, 0.1269], ["C", 0.3333, 0.5, 0.1269], ["C", 0.5, 0.8333, 0.1269], ["C", 0.5, 0.3333, 0.1269], ["C", 0.6667, 0.6667, 0.1269], ["C", 0.8333, 0.0, 0.1269], ["C", 0.6667, 0.1667, 0.1269], ["C", 0.8333, 0.5, 0.1269], ["C", 0.0, 0.8333, 0.1269], ["C", 0.0, 0.3333, 0.1269], ["Si", 0.1667, 0.6667, 0.1692], ["Si", 0.3333, 0.0, 0.1692], ["Si", 0.1667, 0.1667, 0.1692], ["Si", 0.3333, 0.5, 0.1692], ["Si", 0.5, 0.8333, 0.1692], ["Si", 0.5, 0.3333, 0.1692], ["Si", 0.6667, 0.6667, 0.1692], ["Si", 0.8333, 0.0, 0.1692], ["Si", 0.6667, 0.1667, 0.1692], ["Si", 0.8333, 0.5, 0.1692], ["Si", 0.0, 0.8333, 0.1692], ["Si", 0.0, 0.3333, 0.1692], ["C", 1.0, 0.5, 0.1831], ["C", 0.1667, 0.8333, 0.1831], ["C", 0.0, 0.0, 0.1831], ["C", 0.1667, 0.3333, 0.1831], ["C", 0.3333, 0.6667, 0.1831], ["C", 0.3333, 0.1667, 0.1831], ["C", 0.5, 0.5, 0.1831], ["C", 0.6667, 0.8333, 0.1831], ["C", 0.5, 1.0, 0.1831], ["C", 0.6667, 0.3333, 0.1831], ["C", 0.8333, 0.6667, 0.1831], ["C", 0.8333, 0.1667, 0.1831], ["Si", 1.0, 0.5, 0.2255], ["Si", 0.1667, 0.8333, 0.2255], ["Si", 0.0, 0.0, 0.2255], ["Si", 0.1667, 0.3333, 0.2255], ["Si", 0.3333, 0.6667, 0.2255], ["Si", 0.3333, 0.1667, 0.2255], ["Si", 0.5, 0.5, 0.2255], ["Si", 0.6667, 0.8333, 0.2255], ["Si", 0.5, 1.0, 0.2255], ["Si", 0.6667, 0.3333, 0.2255], ["Si", 0.8333, 0.6667, 0.2255], ["Si", 0.8333, 0.1667, 0.2255], ["C", 0.1667, 0.6667, 0.2397], ["C", 0.3333, 0.0, 0.2397], ["C", 0.1667, 0.1667, 0.2397], ["C", 0.3333, 0.5, 0.2397], ["C", 0.5, 0.8333, 0.2397], ["C", 0.5, 0.3333, 0.2397], ["C", 0.6667, 0.6667, 0.2397], ["C", 0.8333, 0.0, 0.2397], ["C", 0.6667, 0.1667, 0.2397], ["C", 0.8333, 0.5, 0.2397], ["C", 0.0, 0.8333, 0.2397], ["C", 0.0, 0.3333, 0.2397], ["H", 0.1667, 0.6667, 0.2636], ["H", 0.3333, 0.0, 0.2636], ["H", 0.1667, 0.1667, 0.2636], ["H", 0.3333, 0.5, 0.2636], ["H", 0.5, 0.8333, 0.2636], ["H", 0.5, 0.3333, 0.2636], ["H", 0.6667, 0.6667, 0.2636], ["H", 0.8333, 0.0, 0.2636], ["H", 0.6667, 0.1667, 0.2636], ["H", 0.8333, 0.5, 0.2636], ["H", 0.0, 0.8333, 0.2636], ["H", 0.0, 0.3333, 0.2636], ["O", 0.5241, 0.9694, 0.9119], ["O", 0.493, 0.5031, 0.9631], ["O", 0.8344, 0.6614, 0.9622], ["Y", 0.3937, 0.5999, 0.6882], ["Y", 0.156, 0.1587, 0.6828], ["Y", 0.335, 0.9948, 0.9315], ["O", 0.1871, 0.8246, 0.8322], ["O", 0.157, 0.8198, 0.6508], ["O", 0.2892, 0.1207, 0.8148], ["O", 0.6998, 0.4539, 0.712], ["O", 0.3589, 0.422, 0.7983], ["O", 0.5062, 0.0096, 0.6492], ["O", 0.0225, 0.0302, 0.9003], ["O", 0.3305, 0.1646, 0.6519], ["O", 0.3618, 0.5828, 0.7468], ["O", 0.7053, 0.7503, 0.838], ["Y", 0.8181, 0.937, 0.871], ["O", 0.0272, 0.5134, 0.9638], ["Ti", 0.2431, 0.5237, 0.9342], ["O", 0.6986, 0.3998, 0.9018], ["O", 0.1585, 0.8473, 0.9623], ["O", 0.8829, 0.0926, 0.7952], ["O", 0.3991, 0.1574, 0.8957], ["O", 0.1942, 0.8192, 0.7557], ["Y", 0.8504, 0.3758, 0.9342], ["O", 0.8457, 0.3084, 0.6969], ["O", 0.6882, 0.3651, 0.6506], ["O", 0.5334, 0.1486, 0.7809], ["O", 0.9976, 0.9911, 0.8379], ["O", 0.838, 0.2005, 0.9036], ["O", 0.4893, 0.8666, 0.795], ["O", 0.0203, 0.9815, 0.7617], ["Y", 0.6923, 0.1117, 0.8092], ["O", 0.6517, 0.2697, 0.8361], ["O", 0.4392, 0.8233, 0.7041], ["Y", 0.8746, 0.5466, 0.6805], ["O", 0.1502, 0.3093, 0.76], ["Ti", 0.0254, 0.661, 0.8154], ["O", 0.134, 0.4762, 0.7023], ["O", 0.3285, 0.4273, 0.9103], ["O", 0.1106, 0.5724, 0.7992], ["Y", 0.7202, 0.6173, 0.7457], ["Y", 0.1131, 0.5068, 0.7538], ["Y", 0.4935, 0.669, 0.8165], ["Y", 0.6362, 0.1645, 0.881], ["O", 0.8502, 0.1825, 0.6487], ["Y", 0.189, 0.0382, 0.8667], ["O", 0.8994, 0.681, 0.788], ["O", 0.1694, 0.3523, 0.962], ["O", 0.0018, 0.49, 0.6489], ["Ti", 0.5008, 0.8381, 0.9406], ["O", 0.6396, 0.7204, 0.7132], ["O", 0.6787, 0.0193, 0.8516], ["O", 0.0064, 0.9975, 0.6497], ["Y", 0.9681, 0.8276, 0.931], ["O", 0.1946, 0.2677, 0.8555], ["O", 0.1595, 0.8516, 0.8983], ["O", 0.3458, 0.3574, 0.7109], ["O", 0.5232, 0.1431, 0.7015], ["Y", 0.8594, 0.8639, 0.8009], ["O", 0.8319, 0.6793, 0.6507], ["Y", 0.3313, 0.9279, 0.6827], ["O", 0.3213, 0.5913, 0.8531], ["Y", 0.1334, 0.205, 0.8088], ["Y", 0.3309, 0.9446, 0.7938], ["O", 0.355, 0.6983, 0.9128], ["O", 0.6508, 0.7351, 0.7764], ["Y", 0.1829, 0.6746, 0.8775], ["Ti", 0.0022, 0.3517, 0.6743], ["O", 0.935, 0.0805, 0.7006], ["Y", 0.6778, 0.0658, 0.6832], ["O", 0.4757, 0.9676, 0.9658], ["Ti", 0.3344, 0.4387, 0.8689], ["Y", 0.6655, 0.2571, 0.74], ["Y", 0.5005, 0.3118, 0.8094], ["Y", 0.9211, 0.1457, 0.7469], ["O", 0.3431, 0.6734, 0.9655], ["O", 0.9507, 0.5889, 0.8523], ["O", 0.9262, 0.7371, 0.7154], ["Y", 0.5126, 0.3307, 0.6816], ["O", 0.1909, 0.0002, 0.709], ["O", 0.6746, 0.862, 0.6517], ["O", 0.3322, 0.6722, 0.6499], ["O", 0.846, 0.1912, 0.9633], ["O", 0.6581, 0.3297, 0.9624], ["Ti", 0.3557, 0.4126, 0.7537], ["Y", 0.5004, 0.3589, 0.9314], ["O", 0.8894, 0.3361, 0.7583], ["O", 0.991, 0.0046, 0.9621], ["Y", 0.8275, 0.8459, 0.6813], ["O", 0.491, 0.5015, 0.653], ["O", 0.0931, 0.4805, 0.9092], ["Y", 0.5447, 0.8249, 0.7463], ["O", 0.5035, 0.4612, 0.8525], ["O", 0.6909, 0.053, 0.7361], ["O", 0.6524, 0.8431, 0.9616], ["Ti", 0.0795, 0.8804, 0.7383], ["O", 0.7965, 0.7439, 0.8961], ["Y", 0.7384, 0.5659, 0.8676], ["O", 0.3471, 0.1714, 0.9613], ["O", 0.5346, 0.4058, 0.761], ["O", 0.1511, 0.3259, 0.6513], ["Y", 0.9994, 0.1757, 0.9312]]}, "structure_after_r2scan": {"lattice_angstrom": [[9.228, 5.328, 0.0], [-9.228, 5.328, 0.0], [0.0, 0.0, 44.656]], "sites_fractional": [["Si", 0.0027, 0.4991, 0.6116], ["Si", 0.1624, 0.8282, 0.6144], ["Si", 0.9995, 0.9965, 0.6129], ["Si", 0.166, 0.3307, 0.6137], ["Si", 0.3327, 0.6668, 0.6144], ["Si", 0.3313, 0.162, 0.6141], ["Si", 0.4976, 0.4984, 0.6162], ["Si", 0.6658, 0.8374, 0.6146], ["Si", 0.4999, 0.9988, 0.6129], ["Si", 0.6699, 0.3353, 0.6137], ["Si", 0.8323, 0.6676, 0.6133], ["Si", 0.8367, 0.1668, 0.6119], ["C", 0.167, 0.6656, 0.5993], ["C", 0.3313, 0.997, 0.6], ["C", 0.1668, 0.1653, 0.5999], ["C", 0.3327, 0.4985, 0.6008], ["C", 0.4994, 0.8326, 0.5995], ["C", 0.4997, 0.3322, 0.601], ["C", 0.6639, 0.6667, 0.6012], ["C", 0.8338, 0.999, 0.5992], ["C", 0.6681, 0.1674, 0.5998], ["C", 0.8353, 0.5014, 0.5996], ["C", 0.9988, 0.8311, 0.5991], ["C", 0.0023, 0.3331, 0.5987], ["Si", 0.1669, 0.6667, 0.5572], ["Si", 0.3326, 0.9992, 0.5576], ["Si", 0.1668, 0.1666, 0.5574], ["Si", 0.3333, 0.4996, 0.5579], ["Si", 0.4999, 0.8329, 0.5574], ["Si", 0.4997, 0.3331, 0.558], ["Si", 0.6656, 0.6667, 0.558], ["Si", 0.833, 0.9993, 0.5571], ["Si", 0.6667, 0.1668, 0.5573], ["Si", 0.8338, 0.5005, 0.5572], ["Si", 0.9998, 0.8327, 0.5572], ["Si", 0.0009, 0.3334, 0.5567], ["C", 0.1667, 0.5, 0.5433], ["C", 0.3333, 0.8333, 0.5433], ["C", 0.1667, 1.0, 0.5433], ["C", 0.3333, 0.3333, 0.5433], ["C", 0.5, 0.6667, 0.5433], ["C", 0.5, 0.1667, 0.5433], ["C", 0.6667, 0.5, 0.5433], ["C", 0.8333, 0.8333, 0.5433], ["C", 0.6667, 1.0, 0.5433], ["C", 0.8333, 0.3333, 0.5433], ["C", 0.0, 0.6667, 0.5433], ["C", 0.0, 0.1667, 0.5433], ["Si", 0.1667, 0.5, 0.5009], ["Si", 0.3333, 0.8333, 0.5009], ["Si", 0.1667, 1.0, 0.5009], ["Si", 0.3333, 0.3333, 0.5009], ["Si", 0.5, 0.6667, 0.5009], ["Si", 0.5, 0.1667, 0.5009], ["Si", 0.6667, 0.5, 0.5009], ["Si", 0.8333, 0.8333, 0.5009], ["Si", 0.6667, 1.0, 0.5009], ["Si", 0.8333, 0.3333, 0.5009], ["Si", 0.0, 0.6667, 0.5009], ["Si", 0.0, 0.1667, 0.5009], ["C", 0.1667, 0.6667, 0.4868], ["C", 0.3333, 0.0, 0.4868], ["C", 0.1667, 0.1667, 0.4868], ["C", 0.3333, 0.5, 0.4868], ["C", 0.5, 0.8333, 0.4868], ["C", 0.5, 0.3333, 0.4868], ["C", 0.6667, 0.6667, 0.4868], ["C", 0.8333, 0.0, 0.4868], ["C", 0.6667, 0.1667, 0.4868], ["C", 0.8333, 0.5, 0.4868], ["C", 0.0, 0.8333, 0.4868], ["C", 0.0, 0.3333, 0.4868], ["Si", 0.1667, 0.6667, 0.4445], ["Si", 0.3333, 0.0, 0.4445], ["Si", 0.1667, 0.1667, 0.4445], ["Si", 0.3333, 0.5, 0.4445], ["Si", 0.5, 0.8333, 0.4445], ["Si", 0.5, 0.3333, 0.4445], ["Si", 0.6667, 0.6667, 0.4445], ["Si", 0.8333, 0.0, 0.4445], ["Si", 0.6667, 0.1667, 0.4445], ["Si", 0.8333, 0.5, 0.4445], ["Si", 0.0, 0.8333, 0.4445], ["Si", 0.0, 0.3333, 0.4445], ["C", 1.0, 0.5, 0.4305], ["C", 0.1667, 0.8333, 0.4305], ["C", 0.0, 0.0, 0.4305], ["C", 0.1667, 0.3333, 0.4305], ["C", 0.3333, 0.6667, 0.4305], ["C", 0.3333, 0.1667, 0.4305], ["C", 0.5, 0.5, 0.4305], ["C", 0.6667, 0.8333, 0.4305], ["C", 0.5, 1.0, 0.4305], ["C", 0.6667, 0.3333, 0.4305], ["C", 0.8333, 0.6667, 0.4305], ["C", 0.8333, 0.1667, 0.4305], ["Si", 1.0, 0.5, 0.3881], ["Si", 0.1667, 0.8333, 0.3881], ["Si", 0.0, 0.0, 0.3881], ["Si", 0.1667, 0.3333, 0.3881], ["Si", 0.3333, 0.6667, 0.3881], ["Si", 0.3333, 0.1667, 0.3881], ["Si", 0.5, 0.5, 0.3881], ["Si", 0.6667, 0.8333, 0.3881], ["Si", 0.5, 1.0, 0.3881], ["Si", 0.6667, 0.3333, 0.3881], ["Si", 0.8333, 0.6667, 0.3881], ["Si", 0.8333, 0.1667, 0.3881], ["C", 0.1667, 0.6667, 0.374], ["C", 0.3333, 0.0, 0.374], ["C", 0.1667, 0.1667, 0.374], ["C", 0.3333, 0.5, 0.374], ["C", 0.5, 0.8333, 0.374], ["C", 0.5, 0.3333, 0.374], ["C", 0.6667, 0.6667, 0.374], ["C", 0.8333, 0.0, 0.374], ["C", 0.6667, 0.1667, 0.374], ["C", 0.8333, 0.5, 0.374], ["C", 0.0, 0.8333, 0.374], ["C", 0.0, 0.3333, 0.374], ["H", 0.1667, 0.6667, 0.3501], ["H", 0.3333, 0.0, 0.3501], ["H", 0.1667, 0.1667, 0.3501], ["H", 0.3333, 0.5, 0.3501], ["H", 0.5, 0.8333, 0.3501], ["H", 0.5, 0.3333, 0.3501], ["H", 0.6667, 0.6667, 0.3501], ["H", 0.8333, 0.0, 0.3501], ["H", 0.6667, 0.1667, 0.3501], ["H", 0.8333, 0.5, 0.3501], ["H", 0.0, 0.8333, 0.3501], ["H", 0.0, 0.3333, 0.3501], ["Si", 0.0017, 0.5039, 0.0002], ["Si", 0.1631, 0.8343, 0.9998], ["Si", 0.9982, 0.9986, 0.9992], ["Si", 0.1667, 0.3346, 0.0006], ["Si", 0.3326, 0.6677, 0.0022], ["Si", 0.3363, 0.1684, 0.9988], ["Si", 0.4965, 0.5013, 0.9989], ["Si", 0.6676, 0.8351, 0.9997], ["Si", 0.4981, 0.996, 0.002], ["Si", 0.6677, 0.333, 0.9998], ["Si", 0.8299, 0.6629, 0.9988], ["Si", 0.8368, 0.1706, 0.9997], ["C", 0.1675, 0.6703, 0.0143], ["C", 0.3325, 0.0009, 0.0139], ["C", 0.1674, 0.1664, 0.0128], ["C", 0.3321, 0.5004, 0.0145], ["C", 0.5011, 0.8321, 0.0152], ["C", 0.5009, 0.3357, 0.0131], ["C", 0.6647, 0.6668, 0.0129], ["C", 0.8336, 0.0015, 0.0134], ["C", 0.6665, 0.1656, 0.0136], ["C", 0.8324, 0.4992, 0.0142], ["C", 0.9964, 0.8321, 0.0138], ["C", 0.0017, 0.3359, 0.0145], ["Si", 0.1665, 0.6674, 0.0565], ["Si", 0.3328, 0.0003, 0.0563], ["Si", 0.1668, 0.1663, 0.0558], ["Si", 0.3331, 0.4999, 0.0566], ["Si", 0.5005, 0.8329, 0.057], ["Si", 0.5003, 0.334, 0.0558], ["Si", 0.6662, 0.6665, 0.0558], ["Si", 0.8333, 0.0, 0.056], ["Si", 0.6669, 0.1667, 0.0562], ["Si", 0.833, 0.4998, 0.0561], ["Si", 0.9991, 0.8329, 0.056], ["Si", 0.0002, 0.3338, 0.0564], ["C", 0.1667, 0.5, 0.0704], ["C", 0.3333, 0.8333, 0.0704], ["C", 0.1667, 1.0, 0.0704], ["C", 0.3333, 0.3333, 0.0704], ["C", 0.5, 0.6667, 0.0704], ["C", 0.5, 0.1667, 0.0704], ["C", 0.6667, 0.5, 0.0704], ["C", 0.8333, 0.8333, 0.0704], ["C", 0.6667, 1.0, 0.0704], ["C", 0.8333, 0.3333, 0.0704], ["C", 0.0, 0.6667, 0.0704], ["C", 0.0, 0.1667, 0.0704], ["Si", 0.1667, 0.5, 0.1128], ["Si", 0.3333, 0.8333, 0.1128], ["Si", 0.1667, 1.0, 0.1128], ["Si", 0.3333, 0.3333, 0.1128], ["Si", 0.5, 0.6667, 0.1128], ["Si", 0.5, 0.1667, 0.1128], ["Si", 0.6667, 0.5, 0.1128], ["Si", 0.8333, 0.8333, 0.1128], ["Si", 0.6667, 1.0, 0.1128], ["Si", 0.8333, 0.3333, 0.1128], ["Si", 0.0, 0.6667, 0.1128], ["Si", 0.0, 0.1667, 0.1128], ["C", 0.1667, 0.6667, 0.1269], ["C", 0.3333, 0.0, 0.1269], ["C", 0.1667, 0.1667, 0.1269], ["C", 0.3333, 0.5, 0.1269], ["C", 0.5, 0.8333, 0.1269], ["C", 0.5, 0.3333, 0.1269], ["C", 0.6667, 0.6667, 0.1269], ["C", 0.8333, 0.0, 0.1269], ["C", 0.6667, 0.1667, 0.1269], ["C", 0.8333, 0.5, 0.1269], ["C", 0.0, 0.8333, 0.1269], ["C", 0.0, 0.3333, 0.1269], ["Si", 0.1667, 0.6667, 0.1692], ["Si", 0.3333, 0.0, 0.1692], ["Si", 0.1667, 0.1667, 0.1692], ["Si", 0.3333, 0.5, 0.1692], ["Si", 0.5, 0.8333, 0.1692], ["Si", 0.5, 0.3333, 0.1692], ["Si", 0.6667, 0.6667, 0.1692], ["Si", 0.8333, 0.0, 0.1692], ["Si", 0.6667, 0.1667, 0.1692], ["Si", 0.8333, 0.5, 0.1692], ["Si", 0.0, 0.8333, 0.1692], ["Si", 0.0, 0.3333, 0.1692], ["C", 1.0, 0.5, 0.1831], ["C", 0.1667, 0.8333, 0.1831], ["C", 0.0, 0.0, 0.1831], ["C", 0.1667, 0.3333, 0.1831], ["C", 0.3333, 0.6667, 0.1831], ["C", 0.3333, 0.1667, 0.1831], ["C", 0.5, 0.5, 0.1831], ["C", 0.6667, 0.8333, 0.1831], ["C", 0.5, 1.0, 0.1831], ["C", 0.6667, 0.3333, 0.1831], ["C", 0.8333, 0.6667, 0.1831], ["C", 0.8333, 0.1667, 0.1831], ["Si", 1.0, 0.5, 0.2255], ["Si", 0.1667, 0.8333, 0.2255], ["Si", 0.0, 0.0, 0.2255], ["Si", 0.1667, 0.3333, 0.2255], ["Si", 0.3333, 0.6667, 0.2255], ["Si", 0.3333, 0.1667, 0.2255], ["Si", 0.5, 0.5, 0.2255], ["Si", 0.6667, 0.8333, 0.2255], ["Si", 0.5, 1.0, 0.2255], ["Si", 0.6667, 0.3333, 0.2255], ["Si", 0.8333, 0.6667, 0.2255], ["Si", 0.8333, 0.1667, 0.2255], ["C", 0.1667, 0.6667, 0.2397], ["C", 0.3333, 0.0, 0.2397], ["C", 0.1667, 0.1667, 0.2397], ["C", 0.3333, 0.5, 0.2397], ["C", 0.5, 0.8333, 0.2397], ["C", 0.5, 0.3333, 0.2397], ["C", 0.6667, 0.6667, 0.2397], ["C", 0.8333, 0.0, 0.2397], ["C", 0.6667, 0.1667, 0.2397], ["C", 0.8333, 0.5, 0.2397], ["C", 0.0, 0.8333, 0.2397], ["C", 0.0, 0.3333, 0.2397], ["H", 0.1667, 0.6667, 0.2636], ["H", 0.3333, 0.0, 0.2636], ["H", 0.1667, 0.1667, 0.2636], ["H", 0.3333, 0.5, 0.2636], ["H", 0.5, 0.8333, 0.2636], ["H", 0.5, 0.3333, 0.2636], ["H", 0.6667, 0.6667, 0.2636], ["H", 0.8333, 0.0, 0.2636], ["H", 0.6667, 0.1667, 0.2636], ["H", 0.8333, 0.5, 0.2636], ["H", 0.0, 0.8333, 0.2636], ["H", 0.0, 0.3333, 0.2636], ["O", 0.4966, 0.9397, 0.9102], ["O", 0.4752, 0.4949, 0.962], ["O", 0.8235, 0.6568, 0.9627], ["Y", 0.3788, 0.575, 0.6876], ["Y", 0.1498, 0.1428, 0.6827], ["Y", 0.3352, 0.9891, 0.9335], ["O", 0.2041, 0.8034, 0.837], ["O", 0.1538, 0.8163, 0.6505], ["O", 0.2809, 0.0885, 0.8147], ["O", 0.6881, 0.4274, 0.7117], ["O", 0.3467, 0.385, 0.7987], ["O", 0.505, 0.0014, 0.6494], ["O", 0.0226, 0.0122, 0.9012], ["O", 0.3235, 0.1549, 0.6514], ["O", 0.3579, 0.5536, 0.7499], ["O", 0.6897, 0.7428, 0.8382], ["Y", 0.8149, 0.9155, 0.8722], ["O", 0.0071, 0.5126, 0.9643], ["Ti", 0.3016, 0.5037, 0.9366], ["O", 0.7045, 0.3825, 0.901], ["O", 0.1573, 0.8421, 0.9633], ["O", 0.8756, 0.0615, 0.7966], ["O", 0.4036, 0.145, 0.8962], ["O", 0.1674, 0.789, 0.7575], ["Y", 0.8585, 0.3655, 0.9339], ["O", 0.844, 0.2976, 0.6969], ["O", 0.6833, 0.3519, 0.6504], ["O", 0.5243, 0.1179, 0.7814], ["O", 0.995, 0.9675, 0.8393], ["O", 0.8398, 0.1823, 0.9039], ["O", 0.4823, 0.8401, 0.7948], ["O", 0.994, 0.9353, 0.7615], ["Y", 0.6856, 0.0833, 0.8103], ["O", 0.6494, 0.2461, 0.8363], ["O", 0.4019, 0.782, 0.708], ["Y", 0.8621, 0.5265, 0.68], ["O", 0.1387, 0.2754, 0.7602], ["Ti", 0.0446, 0.6265, 0.826], ["O", 0.1316, 0.4541, 0.7033], ["O", 0.355, 0.3965, 0.909], ["O", 0.1189, 0.5509, 0.8], ["Y", 0.692, 0.5927, 0.7412], ["Y", 0.1032, 0.476, 0.7551], ["Y", 0.4848, 0.6427, 0.8153], ["Y", 0.6342, 0.1449, 0.8818], ["O", 0.853, 0.1773, 0.6485], ["Y", 0.1877, 0.0115, 0.8683], ["O", 0.882, 0.6342, 0.8149], ["O", 0.1739, 0.342, 0.9633], ["O", 0.0028, 0.4858, 0.6494], ["Ti", 0.5061, 0.8276, 0.9412], ["O", 0.6224, 0.7004, 0.7109], ["O", 0.6766, 0.0018, 0.8532], ["O", 0.9997, 0.989, 0.6494], ["Y", 0.9699, 0.8124, 0.9318], ["O", 0.2045, 0.2433, 0.8561], ["O", 0.1665, 0.8344, 0.901], ["O", 0.3422, 0.3371, 0.7108], ["O", 0.5162, 0.1215, 0.7018], ["Y", 0.8533, 0.8275, 0.8038], ["O", 0.8299, 0.6686, 0.6504], ["Y", 0.327, 0.904, 0.6822], ["O", 0.3298, 0.5657, 0.8545], ["Y", 0.126, 0.1751, 0.8106], ["Y", 0.3188, 0.9129, 0.7946], ["O", 0.4187, 0.6731, 0.9135], ["O", 0.6512, 0.7119, 0.7759], ["Y", 0.2226, 0.6644, 0.8851], ["Ti", 0.0017, 0.3433, 0.6738], ["O", 0.9287, 0.059, 0.7011], ["Y", 0.6819, 0.0609, 0.6821], ["O", 0.4849, 0.9691, 0.9654], ["Ti", 0.3505, 0.4141, 0.868], ["Y", 0.6554, 0.2322, 0.7407], ["Y", 0.4947, 0.2835, 0.8097], ["Y", 0.9092, 0.1129, 0.7484], ["O", 0.3433, 0.6705, 0.9646], ["O", 0.9941, 0.5507, 0.863], ["O", 0.9101, 0.711, 0.7153], ["Y", 0.5036, 0.3086, 0.6809], ["O", 0.1848, 0.9807, 0.7083], ["O", 0.6739, 0.8582, 0.6516], ["O", 0.3315, 0.67, 0.6505], ["O", 0.8535, 0.1868, 0.9633], ["O", 0.669, 0.3278, 0.9628], ["Ti", 0.3438, 0.3798, 0.7548], ["Y", 0.5175, 0.3505, 0.9317], ["O", 0.8789, 0.3048, 0.7596], ["O", 0.9931, 0.9976, 0.9623], ["Y", 0.8224, 0.8325, 0.6798], ["O", 0.4884, 0.4901, 0.6532], ["O", 0.1413, 0.4679, 0.9146], ["Y", 0.5332, 0.8021, 0.7463], ["O", 0.5177, 0.4428, 0.8497], ["O", 0.6822, 0.0278, 0.7344], ["O", 0.659, 0.8415, 0.9621], ["Ti", 0.069, 0.8564, 0.7365], ["O", 0.813, 0.7206, 0.893], ["Y", 0.7591, 0.5437, 0.8644], ["O", 0.352, 0.1712, 0.9617], ["O", 0.5274, 0.3789, 0.7614], ["O", 0.1529, 0.3207, 0.6517], ["Y", 0.0087, 0.1701, 0.9312]]}, "definitions": "The barrier for holes is the channel's valence edge less the insulator's, and that for electrons is the insulator's conduction edge less the channel's. By our own rule, the glass's valence edge passes over one filled level for every 20 anions, which in oxides usually puts it 0.2 to 0.7 eV under the highest, and with nitrogen can put it further. Its conduction edge passes over up to as many empty levels that are spread over fewer than ten atoms.", "run_times": ["r²SCAN and HSE06 on the channel's crystal (8 atoms): 8 s on 16 vCPUs (Intel Xeon).", "melt, quench and vibrations of the glass with PET-MAD, 6 runs (104 atoms): 2,164 to 2,673 s each on 4 vCPUs (AMD EPYC).", "r²SCAN relaxation of the glass in the DFT code, 6 runs (104 atoms): 203 to 1,506 s each on 16 vCPUs (AMD EPYC, Intel Xeon).", "levels of the glass in the DFT code, once with HSE06 and twice with dielectric-dependent PBE0, 6 runs (104 atoms): 273 to 730 s each on 16 vCPUs (AMD EPYC, Intel Xeon).", "melt and quench of the insulator on the channel with PET-MAD, 10 runs (271 atoms): 1,185 to 1,852 s each on 16 vCPUs (AMD EPYC).", "r²SCAN relaxation of the stack in the DFT code, 10 runs (367 atoms): 269 to 738 s each on 16 vCPUs (Intel Xeon)."]}